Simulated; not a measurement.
{"formula": "LuCo2Ge2", "space_group": "I4/mmm", "property": "surface energy and work function", "of": {"face": "(0 0 1)", "termination": "half a plane of Lu, with Ge at 1.25 Å beneath it as cut"}, "method": {"name": "r²SCAN on a slab", "program": "dft", "known_error": "In our r²SCAN tests on four faces of Fe and Ni, work functions were 0.25 to 1.0 eV too low, and Fe's mean surface energy matched measurement; other magnets' are untested."}, "notes": ["The slab was started in the crystal's magnetic order, and no other was tried at the face.", "The surface stress is rough: in our test on one face of a metal, it went from 0.8 to 1.9 N/m with the mesh and the thickness.", "The moments are sizes, for each element's outermost atoms, however deep those lie. Each is within a sphere whose radius is about 0.4 of its atom's shortest bond, so a change in that bond at the face changes the value by that alone.", "The cut leaves half of one plane on each side, and a face that ends in a whole plane can have very different values.", "The cut breaks 26.4 Lu–Co (3.17 Å), 26.4 Lu–Ge (3.02 Å) and 6.6 Ge–Ge (2.51 Å) bonds per nm², for the two new faces together.", "The slab is bare and stoichiometric. A learned potential (PET-OMat) chose its cut and starting positions, from which r²SCAN relaxed it. A reconstruction may have been missed, and no other thickness was tried."], "caution": "The crystal's structure or ground state is in some doubt; see the notes after the results.", "values": {"surface_energy_J_per_m2": 1.5, "work_function_eV": 3.12, "tensile_surface_stress_averaged_over_directions_N_per_m": 0.7, "outer_atoms_move_out_from_slab_middle_A": {"Lu": -0.54}, "moment_within_spheres_of_topmost_atoms_μB": {"Co": 0.72}, "their_moment_within_spheres_in_the_crystal_μB": {"Co": 0.72}}, "structure": {"cell": {"a": 3.892, "c": 9.997}, "sites": [["Lu", "2a", 0, 0, 0], ["Co", "4d", 0, 0.5, 0.25], ["Ge", "4e", 0, 0, 0.3745]], "relaxed_in": "r²SCAN", "starting_structure": "a calculated one from the Materials Project", "slab": {"atoms": 40, "thickness_A": 20.0, "surface_cell": {"a": 3.89, "b": 7.78, "gamma": 90.0}}}, "ground_state": {"method": "r²SCAN", "program": "dft", "energy_above_hull_meV_per_atom": 0, "magnetic_order": "antiferromagnetic"}, "notes_on_the_results": {"notes": ["Another cut of this face gives 1.46 J/m², as the mean of its two sides.", "The remaining notes are on the crystal's structure and ground state.", "DFT often gives a metal weak moments that the real one lacks, so this one's may not be real."]}, "run_times": {"this_property": ["The learned potential PET-OMat, first guess at the structure, which DFT may not use (10 atoms): 8 s on 4 vCPUs (Intel Xeon).", "The learned potential PET-OMat, screening and relaxations of candidate slabs, 3 runs (at most 96 atoms): from 45 s (1 face) to 3.6 min (13 faces) on 16 vCPUs (AMD EPYC), summing to 5.2 min.", "r²SCAN relaxation in a fixed cell, 5 runs (spin-polarised, cell with vacuum): from 92 s (20 atoms, 100 k-points, 4 steps) to 9.8 min (30 atoms, 40 k-points, 9 steps) on 16 vCPUs, summing to 21 min.", "r²SCAN single point, 9 runs (spin-polarised): from 29 s (10 atoms, 1,372 k-points) to 12 min (30 atoms, 84 k-points, cell with vacuum) on 16 vCPUs, summing to 28 min.", "Together these used 14 vCPU-hours.", "These runs were for 5 cuts of its faces together."]}}